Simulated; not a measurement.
{"guest": "P", "face": "Pd(100)", "about": "P on the face and between the atoms under it. That bears on whether it gathers at the face of a growing film of Pd, or is buried in it.", "coverage": "1 P atom in the cell, or 1.6 on each nm²", "method": "Plane-wave PAW DFT in VASP 6.6.1, with its usual datasets at 450 eV. rev-vdW-DF2 made the structures, from the proposals of the learned potential PET-MAD. RPBE, BEEF-vdW and r²SCAN+rVV10 are single points on those, with all lengths scaled to each one's own lattice. The face is an ideal one, in a small cell with no other defect, and energies are electronic unless they say otherwise. The slab is Pd48, 9.7 Å thick with its lowest 16 atoms held, in a cell of 0.61 nm² by 23.3 Å. Its k-mesh is 3×3 for structures and 5×5 for energies, which are extrapolated from a Gaussian smearing of 0.2 eV, and have a dipole correction. The slab's runs have no spin, and each state was tested for a magnet from one start in rev-vdW-DF2. Against rev-vdW-DF2's, lengths are +1.8% in RPBE, +1.8% in BEEF-vdW, -0.3% in r²SCAN+rVV10. A depth is measured from the surface that a ball of radius 4 Å traces as it rolls over the film's nuclei. An atom is on the face where that is negative, shallow down to 2.15 Å, and deep from there to 4.3 Å.", "search": "PET-MAD relaxed 38 starts of the atom, on the face and under it, and found 5 minima that leave the other atoms on their sites. DFT relaxed the lowest few of each zone, and also started in up to three shallow holes where PET-MAD has no minimum. A zone's state is the lowest that ended there. Any structure in which whole planes of the film had slid was set aside, even if lower, since these values are for the unfaulted film. PET-MAD then tried 3 bands between near minima, and 48 pushes of the atom. A top is the highest saddle that DFT converged on the lowest route that was found between two states, and was followed down on both sides. A route may begin at any site on the face whose depth is less than −0.8 Å, since moves along the face are taken to be easier. A lower state or route may exist, and a hop this near the face needn't have the bulk's barrier. Last, as a test, each buried state with a film atom over 0.6 Å off its clean site was shaken at random, by about 0.08 Å an atom, and relaxed again. One such shake can miss an unstable state.", "known_errors": ["Our check against measurements, mostly quoted ones, had only lone atoms in pure metals, with no halogen and only two on a lattice site. It added the interstitials' zero-point energies. For the deepest H's energy against the enthalpy of solution in the bulk, in 14 cases (H), rev-vdW-DF2 was off by a mean 0.11 eV (24% of their mean size), and by 21% in the changes between them, which met our mark. The first figure is 42% in RPBE, 52% in BEEF-vdW and 23% in r²SCAN+rVV10. For the face's state against the deepest, beside the enthalpy of segregation, in 15 cases (C, S, Si and H), rev-vdW-DF2 was off by a mean 0.29 eV (23% of their mean size), and by 56% in the changes between them, which missed our mark. The first figure is 25% in RPBE, 25% in BEEF-vdW and 30% in r²SCAN+rVV10. Those on a lattice site were off by 0.70 eV (50%) and 0.75 eV (79%), against measurements that we had marked beforehand as weak.", "For the barriers against measured ones, most of which are of diffusion in the bulk and were set beside the inner hop's, in 15 cases (C, H, N and O), rev-vdW-DF2 was off by a mean 0.24 eV (18% of their mean size), and by 34% in the changes between them, which missed our mark. The first figure is 17% in RPBE, 19% in BEEF-vdW and 19% in r²SCAN+rVV10.", "In random samples, the differences between a case's states and tops moved by a mean 0.01 eV (1% of their mean size) and at most 0.10 eV, in 174 cases, with two more k-points each way in rev-vdW-DF2. Lone atoms' formation energies then moved by a mean 0.01 eV (1% of their mean size) and at most 0.14 eV, in 171 cases. The Bader charges' grid wasn't tested.", "Our DFT code, a second code with its own datasets, differed on the energies between states and tops by a mean 0.02 eV (1% of their mean size) and at most 0.14 eV, in 122 cases, and in r²SCAN+rVV10 by a mean 0.02 eV (1% of their mean size) and at most 0.15 eV, in 122 cases. It didn't repeat the formation energies.", "On lattice sites, a larger slab moved those differences in rev-vdW-DF2 by a mean 0.11 eV (13% of their mean size) and at most 0.53 eV, in 18 cases, and the formation energies by a mean 0.09 eV (5% of their mean size) and at most 0.59 eV, in 20 cases.", "Between the atoms, a larger slab moved those differences in rev-vdW-DF2 by a mean 0.08 eV (4% of their mean size) and at most 0.37 eV, in 9 cases, and the formation energies by a mean 0.05 eV (4% of their mean size) and at most 0.20 eV, in 9 cases.", "With three times the starts, on the same potential, 1 of 119 states and 1 of 15 tops were new or over 0.05 eV lower."], "barriers": {"from the face to the shallow state": "None is given, as the shallow state fell when shaken.", "from the shallow state to the deep state": "None is given, as the shallow state fell when shaken."}, "doubts": ["Some of these results are doubtful; see the notes after them."], "notes_on_the_results": {"doubts": ["The shallow state has one of the film's atoms 1.3 Å off its site, so its energy includes that rearrangement.", "The shallow state isn't the lowest that was found. A structure with one of the film's atoms moved by over 1.5 Å lies 0.19 eV lower, in rev-vdW-DF2 on the structures' mesh, and such structures weren't sought for themselves."]}, "run_times": ["rev-vdW-DF2 single points on a crystal at several volumes in VASP (1 atoms): 374 s on 16 vCPUs (AMD EPYC).", "RPBE single points on a crystal at several volumes in VASP (1 atoms): 25 s on 16 vCPUs (AMD EPYC).", "BEEF-vdW single points on a crystal at several volumes in VASP (1 atoms): 225 s on 16 vCPUs (Intel Xeon).", "r²SCAN+rVV10 single points on a crystal at several volumes in VASP (1 atoms): 84 s on 16 vCPUs (AMD EPYC).", "a search with the learned potential PET-MAD, 6 runs (48 to 49 atoms): 14 to 682 s each on 16 vCPUs (AMD EPYC, Intel Xeon).", "rev-vdW-DF2 relaxation of a slab in VASP, with the learned potential PET-MAD choosing the steps, 10 runs (48 to 49 atoms): 446 to 1,656 s each on 16 vCPUs (AMD EPYC, Intel Xeon).", "rev-vdW-DF2 single point on a slab in VASP, with Bader's charges by critic2, 6 runs (48 to 49 atoms): 614 to 961 s each on 16 vCPUs (AMD EPYC).", "RPBE, BEEF-vdW and r²SCAN+rVV10 single points on a slab in VASP, 6 runs (48 to 49 atoms): 2,596 to 4,186 s each on 16 vCPUs (AMD EPYC, Intel Xeon).", "rev-vdW-DF2 test for spin in VASP (48 atoms): 1,107 s on 16 vCPUs (AMD EPYC).", "rev-vdW-DF2 test for spin, force constants of a guest, and single point without it in VASP, 5 runs (49 atoms): 1,509 to 2,336 s each on 16 vCPUs (AMD EPYC, Intel Xeon).", "rev-vdW-DF2 search for a saddle in VASP, with the learned potential PET-MAD choosing the steps, 2 runs (49 atoms): 985 to 1,261 s each on 16 vCPUs (AMD EPYC, Intel Xeon).", "rev-vdW-DF2 relaxations from a saddle's two sides in VASP, with the learned potential PET-MAD choosing the steps, 2 runs (49 atoms): 1,872 to 2,632 s each on 16 vCPUs (AMD EPYC).", "rev-vdW-DF2 band between two minima in VASP, with the learned potential PET-MAD choosing the steps (49 atoms): 10,435 s on 32 vCPUs (AMD EPYC).", "rev-vdW-DF2 relaxation of a molecule, and its single points in four functionals, in VASP, 2 runs (2 to 4 atoms): 132 to 197 s each on 16 vCPUs (AMD EPYC)."]}